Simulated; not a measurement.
{"material": "amorphous Ta₀.₆Nb₀.₄O₂.₅ on 4H-SiC", "family": "amorphous insulators on GaN and silicon carbide", "design": {"channel": "4H-SiC", "host": "Ta", "guest": "Nb", "share": 0.4, "nitrogen": 0}, "what": "one cell of amorphous Ta₀.₆Nb₀.₄O₂.₅", "formula": "Nb11Ta17O70", "method": "Quenched from the melt with the learned potential PET-MAD, which also gave the vibrations, and relaxed with its cell in r²SCAN (our DFT code). The gap with vibrations is from one snapshot, so its difference from the gap at rest is noisy. A gap is at Γ. It passes over one filled level for every 20 anions, and up to as many empty ones that are spread over fewer than ten atoms. The optical permittivity is from r²SCAN in VASP.", "check_against_measurements": {"summary": "Barriers for holes were compared with 18 photoemission values from three groups, mostly of simple oxides on GaN. A change of insulator within one group's values was 0.63 eV off, against 1.03 eV for predicting no change, but among the metal oxides alone it was hardly better than predicting no change. Barriers for electrons failed the same check (1.6 eV off, no better than no change), and oxynitrides, the interface's own dipole and the other properties are unchecked.", "properties": {"barrier for holes": {"bar": "missed, with an error in a change of 0.63 eV, where 0.5 was allowed and predicting no change gives 1.03", "least_change_taken_as_resolved": "0.65 eV"}}, "failed": {"barrier for electrons": "an error in a change of 1.63 eV, against a bar of 0.50 and 1.60 for predicting no change"}}, "known_limit": "Against 12 measured cases on GaN and SiC, ten of this method's conduction edges were within about 0.8 eV, as often high as low. MgO's was about 3 eV too low, and that of an oxide of Al and Ti 1.5 eV too high. So a change in the barrier for electrons between insulators was no better than predicting none.", "caveats": ["By our own rule, a cell is partly crystallised if its cations' strongest Bragg peak is over half a perfect crystal's. Glassy ones have 0.15 to 0.4 of it, and some lie between.", "The hybrid's gaps of these glasses can miss those of real films by about 2 eV either way. Silica's is 9.9 eV against a measured 8.9 (Afanas'ev and Stesmans, 2000), and MgO's barriers on GaN are 2.3 eV for holes and 0.1 for electrons, against a measured 1.2 and 2.8 (Supardan and colleagues, 2019)."], "quench_ps": 13.8, "partly_crystallised": false, "density_g_cm3": 5.567, "optical_permittivity_zz": 3.992, "gap_ev": {"r2scan": 3.777, "hse06": 4.831, "dielectric_dependent_pbe0": 5.6, "dielectric_dependent_pbe0_with_vibrations": 5.607}, "cations": {"Nb": {"anions_around": 5.273, "median_bond_angstrom": 1.936}, "Ta": {"anions_around": 5.471, "median_bond_angstrom": 1.955}}, "largest_force_left_ev_angstrom": 0.032, "structure_from_learned_potential": {"lattice_angstrom": [[11.591, 0.0, 0.0], [0.0, 11.591, 0.0], [0.0, 0.0, 11.591]], "sites_fractional": [["Nb", 0.128, 0.9824, 0.8202], ["Nb", 0.8102, 0.94, 0.1434], ["Nb", 0.1064, 0.0869, 0.2511], ["O", 0.9682, 0.9545, 0.5108], ["Ta", 0.1173, 0.6706, 0.3076], ["O", 0.244, 0.4302, 0.8564], ["O", 0.9032, 0.8022, 0.1156], ["Ta", 0.7209, 0.6714, 0.0954], ["O", 0.668, 0.1165, 0.711], ["O", 0.1202, 0.69, 0.4849], ["O", 0.0776, 0.8784, 0.9473], ["O", 0.2785, 0.7191, 0.3139], ["O", 0.4698, 0.1443, 0.8218], ["Nb", 0.6396, 0.2926, 0.4047], ["O", 0.6237, 0.963, 0.8877], ["O", 0.4907, 0.5733, 0.2977], ["O", 0.2969, 0.6673, 0.899], ["O", 0.1653, 0.1106, 0.9196], ["O", 0.5227, 0.3024, 0.2885], ["O", 0.6763, 0.3921, 0.5341], ["O", 0.5534, 0.2007, 0.5028], ["O", 0.103, 0.2486, 0.2523], ["Nb", 0.8753, 0.8923, 0.6246], ["O", 0.6854, 0.8373, 0.1195], ["Ta", 0.7471, 0.0832, 0.8584], ["O", 0.6136, 0.7966, 0.6824], ["Ta", 0.8335, 0.4742, 0.5802], ["Ta", 0.2969, 0.5466, 0.7695], ["O", 0.0713, 0.2935, 0.8173], ["O", 0.1999, 0.9391, 0.1622], ["O", 0.8901, 0.1586, 0.5675], ["O", 0.7198, 0.5336, 0.6979], ["O", 0.6806, 0.441, 0.2927], ["O", 0.4951, 0.0998, 0.077], ["O", 0.2019, 0.0365, 0.3707], ["Ta", 0.8211, 0.55, 0.3154], ["Ta", 0.5894, 0.6424, 0.4026], ["O", 0.2732, 0.3291, 0.3874], ["O", 0.5418, 0.7875, 0.4503], ["O", 0.9906, 0.9996, 0.1514], ["Ta", 0.5262, 0.4396, 0.1926], ["O", 0.0388, 0.8455, 0.707], ["O", 0.3507, 0.2647, 0.9546], ["O", 0.9693, 0.552, 0.6255], ["Ta", 0.8515, 0.0631, 0.4398], ["Ta", 0.2152, 0.3692, 0.2316], ["Ta", 0.9808, 0.2228, 0.6922], ["Ta", 0.1904, 0.2815, 0.9303], ["O", 0.3991, 0.9396, 0.2635], ["O", 0.741, 0.7081, 0.9321], ["Nb", 0.0646, 0.8481, 0.1044], ["O", 0.387, 0.7613, 0.7028], ["O", 0.5208, 0.5601, 0.5319], ["O", 0.3278, 0.8661, 0.495], ["O", 0.3463, 0.2085, 0.6138], ["O", 0.5393, 0.3264, 0.7022], ["Ta", 0.5736, 0.4782, 0.6627], ["Ta", 0.2649, 0.8802, 0.348], ["O", 0.5184, 0.7659, 0.8947], ["O", 0.0754, 0.0768, 0.7036], ["O", 0.9545, 0.6411, 0.3282], ["O", 0.7907, 0.9831, 0.2938], ["O", 0.2921, 0.4569, 0.6237], ["O", 0.757, 0.1936, 0.374], ["Nb", 0.36, 0.0157, 0.1268], ["O", 0.5964, 0.5741, 0.0966], ["Ta", 0.2546, 0.3172, 0.5486], ["O", 0.3618, 0.4211, 0.1785], ["O", 0.1119, 0.6976, 0.1395], ["O", 0.3548, 0.9084, 0.0001], ["O", 0.8069, 0.9171, 0.7829], ["O", 0.876, 0.3515, 0.6734], ["O", 0.9815, 0.1009, 0.3484], ["O", 0.8317, 0.5617, 0.1457], ["O", 0.2699, 0.9265, 0.7879], ["O", 0.7036, 0.6775, 0.2773], ["O", 0.5471, 0.3547, 0.0521], ["Ta", 0.667, 0.8197, 0.833], ["Nb", 0.4676, 0.8448, 0.5906], ["Nb", 0.5182, 0.1598, 0.6675], ["O", 0.8796, 0.7403, 0.5933], ["O", 0.1668, 0.6352, 0.7194], ["O", 0.2699, 0.1413, 0.1603], ["O", 0.147, 0.5037, 0.2784], ["O", 0.463, 0.5412, 0.7672], ["O", 0.8887, 0.1445, 0.811], ["O", 0.7954, 0.0403, 0.0188], ["Ta", 0.5081, 0.2181, 0.9685], ["Nb", 0.3669, 0.8048, 0.8715], ["O", 0.6674, 0.2098, 0.9204], ["Nb", 0.0504, 0.6957, 0.6249], ["O", 0.8806, 0.4365, 0.4239], ["O", 0.7429, 0.5974, 0.4655], ["O", 0.755, 0.9614, 0.5361], ["O", 0.479, 0.9959, 0.6261], ["O", 0.096, 0.8386, 0.3129], ["O", 0.1037, 0.2816, 0.5831], ["O", 0.1541, 0.3496, 0.0683]]}, "structure_after_r2scan": {"lattice_angstrom": [[11.702, -0.173, -0.231], [-0.173, 11.887, 0.09], [-0.231, 0.09, 11.196]], "sites_fractional": [["Nb", 0.1294, 0.971, 0.8223], ["Nb", 0.826, 0.9348, 0.1367], ["Nb", 0.1104, 0.0932, 0.26], ["O", 0.9829, 0.9921, 0.4794], ["Ta", 0.111, 0.6448, 0.3103], ["O", 0.2313, 0.4355, 0.9063], ["O", 0.9043, 0.7939, 0.1148], ["Ta", 0.7232, 0.6775, 0.0862], ["O", 0.6615, 0.1337, 0.708], ["O", 0.1181, 0.67, 0.4931], ["O", 0.0798, 0.8749, 0.9491], ["O", 0.2717, 0.6974, 0.3224], ["O", 0.4682, 0.1428, 0.8249], ["Nb", 0.6319, 0.2984, 0.4002], ["O", 0.6314, 0.9633, 0.8744], ["O", 0.4933, 0.5773, 0.2896], ["O", 0.3106, 0.6711, 0.9102], ["O", 0.1615, 0.1051, 0.908], ["O", 0.5113, 0.3164, 0.2842], ["O", 0.6628, 0.3968, 0.5348], ["O", 0.5473, 0.2031, 0.4963], ["O", 0.1921, 0.228, 0.3093], ["Nb", 0.9152, 0.928, 0.6126], ["O", 0.6952, 0.8402, 0.1091], ["Ta", 0.7443, 0.0888, 0.8534], ["O", 0.6173, 0.8014, 0.6666], ["Ta", 0.8155, 0.475, 0.594], ["Ta", 0.2824, 0.5394, 0.8012], ["O", 0.0884, 0.2883, 0.8111], ["O", 0.2295, 0.8767, 0.1504], ["O", 0.8929, 0.1849, 0.5499], ["O", 0.7026, 0.5206, 0.7161], ["O", 0.677, 0.4433, 0.2809], ["O", 0.4813, 0.113, 0.097], ["O", 0.1819, 0.0006, 0.3659], ["Ta", 0.8105, 0.5548, 0.3196], ["Ta", 0.5855, 0.6488, 0.4042], ["O", 0.2948, 0.3871, 0.4115], ["O", 0.5364, 0.7913, 0.4363], ["O", 0.0126, 0.9798, 0.1618], ["Ta", 0.526, 0.4508, 0.1809], ["O", 0.061, 0.8438, 0.706], ["O", 0.3459, 0.2568, 0.9529], ["O", 0.9309, 0.5819, 0.6454], ["Ta", 0.8547, 0.0882, 0.4184], ["Ta", 0.2293, 0.3745, 0.2473], ["Ta", 0.9783, 0.2269, 0.6903], ["Ta", 0.1891, 0.2683, 0.9459], ["O", 0.3988, 0.9388, 0.2754], ["O", 0.7505, 0.7135, 0.9198], ["Nb", 0.0698, 0.8273, 0.1125], ["O", 0.393, 0.7733, 0.6987], ["O", 0.5146, 0.5681, 0.5351], ["O", 0.3259, 0.859, 0.4909], ["O", 0.3413, 0.2014, 0.6063], ["O", 0.5206, 0.3275, 0.6982], ["Ta", 0.5532, 0.4795, 0.6728], ["Ta", 0.261, 0.8561, 0.3346], ["O", 0.5343, 0.7705, 0.8858], ["O", 0.0301, 0.0553, 0.706], ["O", 0.9505, 0.6333, 0.3371], ["O", 0.7983, 0.9911, 0.2836], ["O", 0.2776, 0.4364, 0.6632], ["O", 0.7425, 0.2018, 0.3585], ["Nb", 0.3599, 0.0011, 0.1271], ["O", 0.5958, 0.5808, 0.0827], ["Ta", 0.2521, 0.3188, 0.5573], ["O", 0.3576, 0.4326, 0.1692], ["O", 0.0974, 0.6728, 0.1379], ["O", 0.3914, 0.9098, 0.9993], ["O", 0.815, 0.9272, 0.7687], ["O", 0.8874, 0.3612, 0.6807], ["O", 0.9742, 0.1487, 0.3111], ["O", 0.8257, 0.5685, 0.1448], ["O", 0.2729, 0.9252, 0.7975], ["O", 0.7016, 0.6796, 0.2754], ["O", 0.541, 0.3613, 0.0407], ["Ta", 0.6835, 0.8287, 0.8172], ["Nb", 0.4697, 0.852, 0.5799], ["Nb", 0.5066, 0.1616, 0.662], ["O", 0.9074, 0.7816, 0.5638], ["O", 0.1563, 0.6201, 0.7347], ["O", 0.2363, 0.0947, 0.1337], ["O", 0.1271, 0.4856, 0.2787], ["O", 0.4492, 0.5376, 0.7796], ["O", 0.8784, 0.1672, 0.8102], ["O", 0.8175, 0.0325, 0.0086], ["Ta", 0.5067, 0.2162, 0.9741], ["Nb", 0.3837, 0.8042, 0.8694], ["O", 0.6647, 0.1937, 0.9415], ["Nb", 0.0455, 0.6953, 0.6301], ["O", 0.8642, 0.4418, 0.4361], ["O", 0.736, 0.6016, 0.4733], ["O", 0.7801, 0.9881, 0.5321], ["O", 0.4813, 0.0005, 0.6181], ["O", 0.0934, 0.8121, 0.3042], ["O", 0.1026, 0.2724, 0.5744], ["O", 0.1471, 0.3114, 0.0976]]}, "run_times": ["r²SCAN and HSE06 on the channel's crystal in our DFT code (8 atoms): 8 s on 16 vCPUs (Intel Xeon).", "melt, quench and vibrations of the glass with PET-MAD, 6 runs (98 atoms): 1,461 to 2,230 s each on 4 vCPUs (AMD EPYC).", "r²SCAN relaxation of the glass in our DFT code, 6 runs (98 atoms): 199 to 407 s each on 16 vCPUs (AMD EPYC).", "levels of the glass in our DFT code, once with HSE06 and twice with dielectric-dependent PBE0, 6 runs (98 atoms): 219 to 662 s each on 16 vCPUs (AMD EPYC, Intel Xeon).", "melt and quench of the insulator on the channel with PET-MAD, 10 runs (271 atoms): 981 to 1,884 s each on 16 vCPUs (AMD EPYC, Intel Xeon).", "r²SCAN relaxation of the stack in our DFT code, 10 runs (367 atoms): 191 to 363 s each on 16 vCPUs (AMD EPYC)."]}